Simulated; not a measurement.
{"material": "amorphous SiO₂/largely crystalline HfO₂ with an oxide layer of 50% In and 50% Nd", "family": "dipole layers between amorphous silica and largely crystalline hafnia", "design": {"dopant": "Nd", "codopant": "In", "share": 50}, "added_cations_1e14_per_cm2": {"In": 3.63, "Nd": 3.63}, "method": "Learned potentials made this structure. NEP89 quenched the two films, and PET-MAD relaxed them, and then, with every mass set to 25 u, melted the middle of the stack at 5000 K, held it at 3200 K for 4.5 ps, cooled it to 1400 K in 9 ps and then to 100 K, and relaxed it. r²SCAN in our DFT code at 500 eV (PAW, Γ point, dipole correction) then relaxed it for up to 12 steps, towards 0.12 eV/Å. Atoms tagged 0 stayed where the potentials put them, and those tagged 2 moved as one body. The undoped stacks' and crystalline oxides' values were calculated beforehand in our DFT code, with the same PAW files. A threshold shift is the vacuum step of a blank, which is the same stack with a layer of HfO₂, less this stack's. The learned potential is poor for open 4f shells, so it melted La in place of Nd, and only the DFT relaxation tells the two apart. There Nd is trivalent, with its 4f electrons held in the core, so their levels are left out of the gap.", "check_against_measurements": "This method missed its check: for six elements, differences between mean shifts were 0.32 V off, where 0.25 was allowed and predicting no change gives 0.44. That supports a large change's direction, and not its size. The other quantities are unchecked. No measured shift was compared for In. No measured shift was compared for Nd.", "limits": "There is no silicon channel, gate metal or fixed charge, and the layer was put at the interface by hand. The potentials have no explicit long-range electrostatics. PET-MAD's energies favour large dipoles more than r²SCAN's do, so it probably exaggerates differences between layers. The slab's free faces can set its gap. The melt's height is fixed by an assumed volume for each oxide, which the added thickness mostly repeats.", "note": "This is one small glass. Its step scatters from glass to glass by 0.6 to 1.2 V, depending on the layer, so only the mean of many is a prediction. A state's shares are as our DFT code divides it among the atoms, and another division would give other shares.", "caution": "Some of these results are doubtful; see the notes after them.", "zero_of_the_shifts": "The blank only adds HfO₂ to HfO₂, which should shift nothing, yet its vacuum step lies 0.26 ± 0.05 V from that of the stack with no layer, for an unknown cause. So the zero of these shifts is unsure by about that much, and those from the blank were mostly more negative than the measured ones.", "threshold_shift_of_all_cells_V": {"mean": -0.443, "standard_error": 0.072, "cells": 127, "mean_from_the_stack_with_no_layer": -0.181}, "r2SCAN": {"vacuum_step_hafnia_less_silica_eV": -0.942, "slab_gap_eV": 3.142, "highest_filled_state_shares": {"O": 0.95, "Si": 0.0, "Hf": 0.02, "In": 0.02, "Nd": 0.01}, "lowest_empty_state_shares": {"O": 0.51, "Si": 0.03, "Hf": 0.05, "In": 0.39, "Nd": 0.02}, "threshold_shift_V": -0.349, "largest_force_left_eV_per_angstrom": 0.824, "dopants": {"In": {"effective_coordination_number": 5.1, "oxygen_bond_angstrom": 2.151, "share_of_its_oxygens_on_Si": 0.26, "share_of_its_oxygens_on_Hf": 0.84}, "Nd": {"effective_coordination_number": 5.58, "oxygen_bond_angstrom": 2.373, "share_of_its_oxygens_on_Si": 0.52, "share_of_its_oxygens_on_Hf": 0.62}}, "Si_O_Si_bridges": 40, "oxygens_on_one_Si": 16, "O_O_bonds": 0}, "structure_from_the_learned_potentials": {"cell_angstrom": [10.5, 10.5, 29.0], "elements": "O Si O Si O O O Si Si Si Si O O O O O O O Si O O O O O O O O Si Si O O O Si Si Si Si O O O O O Si O Si Si O O Si O O O Si Si Si O O Si O O O O O O O O O O Si Si O O Si O O O Hf Hf O O O O Hf Hf O O Hf O O O Hf Hf O Hf O O O O O O Hf Hf Hf O Hf Hf O O O O O O O O O Hf Hf Hf O O O O Hf Hf O O O Hf O O Hf O Hf Hf O Hf O O O O Hf O O O O O In O In Nd O O In Nd O O Nd In O O O O O O Nd", "tags": "00011100100010000111001100100010110000110000111000011111110011111011111012211122112222122111112111222211121111111112222122222211112121212212222211111111111111111111", "positions_angstrom": [[5.39, 8.342, 5.777], [2.246, 3.444, 5.861], [2.34, 6.485, 7.845], [3.58, 8.81, 10.925], [9.035, 5.464, 10.498], [9.102, 3.428, 16.756], [1.194, 2.421, 5.144], [0.856, 8.887, 6.36], [7.769, 4.527, 10.01], [4.861, 2.137, 6.476], [2.404, 6.354, 6.216], [0.125, 1.775, 7.469], [9.654, 9.27, 10.16], [1.341, 10.381, 5.922], [5.27, 7.155, 8.093], [6.27, 3.005, 6.488], [5.158, 4.375, 8.336], [3.577, 3.3, 10.377], [1.809, 0.72, 10.846], [1.004, 1.599, 15.666], [3.773, 2.955, 5.569], [7.704, 4.504, 8.372], [7.0, 7.211, 13.932], [1.438, 6.08, 13.895], [3.962, 6.274, 5.848], [1.108, 8.76, 7.957], [2.552, 7.919, 10.038], [6.443, 4.4, 7.341], [5.823, 9.786, 6.391], [7.312, 9.922, 5.802], [7.25, 1.993, 12.588], [1.628, 7.661, 5.621], [1.356, 4.723, 13.123], [7.217, 1.944, 10.98], [0.986, 2.712, 8.449], [5.941, 8.342, 8.949], [6.418, 5.698, 6.348], [5.719, 9.681, 8.02], [3.118, 10.356, 10.526], [3.957, 2.702, 17.874], [4.353, 1.982, 8.027], [0.433, 1.247, 5.965], [5.031, 0.62, 5.918], [8.786, 10.09, 6.355], [7.405, 0.657, 18.964], [5.116, 8.5, 10.357], [3.453, 8.605, 12.488], [1.553, 7.498, 8.859], [9.752, 8.802, 6.092], [9.444, 0.815, 5.503], [1.853, 4.984, 5.526], [3.353, 2.867, 11.964], [0.094, 5.137, 10.181], [6.465, 6.196, 15.095], [0.693, 10.33, 11.732], [2.032, 1.849, 12.008], [9.948, 9.184, 11.768], [5.92, 2.392, 10.099], [0.121, 3.906, 9.096], [8.699, 10.322, 7.97], [7.484, 8.394, 9.42], [6.626, 5.316, 10.802], [8.297, 3.062, 10.495], [0.451, 6.549, 9.504], [1.383, 1.589, 9.568], [2.088, 3.343, 7.46], [0.795, 4.742, 11.566], [8.345, 9.85, 9.449], [4.724, 3.04, 9.234], [7.627, 0.488, 10.327], [8.532, 9.536, 12.536], [5.295, 6.881, 6.491], [10.31, 9.71, 14.4], [7.971, 0.626, 23.852], [7.643, 9.376, 22.039], [5.029, 5.754, 19.62], [7.678, 7.852, 17.942], [3.702, 5.783, 17.998], [10.412, 0.631, 23.801], [5.114, 9.382, 21.843], [3.761, 7.613, 19.798], [5.004, 2.449, 19.64], [1.28, 4.126, 22.328], [2.72, 4.125, 23.854], [5.161, 7.631, 23.801], [9.116, 5.876, 23.428], [5.888, 4.737, 17.759], [7.971, 4.126, 23.856], [2.393, 2.376, 22.04], [10.355, 2.396, 19.766], [2.508, 7.537, 18.114], [10.33, 7.722, 12.22], [4.411, 4.255, 16.382], [8.474, 5.965, 18.196], [2.721, 0.625, 23.854], [9.127, 8.018, 19.388], [8.428, 1.178, 14.874], [0.972, 0.682, 20.207], [7.643, 2.377, 22.041], [3.865, 5.875, 23.429], [3.866, 9.374, 23.428], [6.53, 4.128, 22.329], [0.98, 5.975, 18.22], [10.088, 5.998, 19.635], [0.064, 9.374, 19.707], [2.393, 9.376, 22.039], [6.444, 0.653, 20.288], [6.321, 7.224, 16.437], [6.316, 7.509, 19.739], [6.865, 2.072, 18.338], [2.38, 4.173, 16.335], [6.377, 4.154, 20.167], [1.276, 9.241, 18.139], [4.1, 9.145, 17.816], [7.764, 4.047, 18.1], [1.28, 0.626, 22.328], [9.117, 2.377, 23.429], [10.412, 4.131, 23.798], [10.366, 2.383, 21.844], [4.943, 5.634, 15.016], [7.971, 7.626, 23.853], [1.281, 7.626, 22.326], [9.116, 9.376, 23.428], [2.72, 7.625, 23.852], [10.365, 9.385, 21.842], [10.364, 5.885, 21.842], [4.963, 9.302, 19.63], [0.99, 7.612, 20.226], [6.79, 9.765, 18.343], [0.537, 3.397, 16.139], [2.393, 5.875, 22.039], [8.241, 9.679, 14.714], [6.53, 7.626, 22.328], [4.014, 0.632, 19.572], [6.53, 0.626, 22.327], [9.014, 0.669, 19.246], [7.643, 5.875, 22.042], [10.412, 7.631, 23.799], [3.841, 4.102, 20.08], [3.866, 2.375, 23.43], [5.115, 2.382, 21.845], [5.161, 4.13, 23.8], [5.162, 0.628, 23.8], [5.114, 5.885, 21.844], [2.858, 4.07, 12.916], [2.328, 4.238, 18.635], [0.984, 2.622, 18.118], [7.306, 2.917, 14.542], [10.491, 1.33, 13.643], [3.409, 10.359, 15.281], [7.458, 4.896, 15.141], [4.704, 8.685, 15.845], [1.707, 8.249, 14.06], [4.544, 2.009, 12.563], [6.131, 9.896, 14.786], [2.587, 0.676, 17.446], [4.804, 0.954, 14.26], [0.955, 4.165, 20.25], [9.061, 3.958, 19.636], [2.831, 7.695, 16.12], [5.375, 2.703, 15.343], [0.4, 3.712, 14.044], [8.552, 8.785, 16.445], [7.709, 7.115, 11.815]]}, "structure_after_r2SCAN": {"cell_angstrom": [10.5, 10.5, 29.0], "elements": "O Si O Si O O O Si Si Si Si O O O O O O O Si O O O O O O O O Si Si O O O Si Si Si Si O O O O O Si O Si Si O O Si O O O Si Si Si O O Si O O O O O O O O O O Si Si O O Si O O O Hf Hf O O O O Hf Hf O O Hf O O O Hf Hf O Hf O O O O O O Hf Hf Hf O Hf Hf O O O O O O O O O Hf Hf Hf O O O O Hf Hf O O O Hf O O Hf O Hf Hf O Hf O O O O Hf O O O O O In O In Nd O O In Nd O O Nd In O O O O O O Nd", "tags": "00011100100010000111001100100010110000110000111000011111110011111011111012211122112222122111112111222211121111111112222122222211112121212212222211111111111111111111", "positions_angstrom": [[5.39, 8.342, 5.777], [2.246, 3.444, 5.861], [2.34, 6.485, 7.845], [3.606, 8.775, 10.895], [9.018, 5.493, 10.443], [9.856, 3.637, 16.383], [1.194, 2.421, 5.144], [0.856, 8.887, 6.36], [7.712, 4.577, 10.02], [4.861, 2.137, 6.476], [2.404, 6.354, 6.216], [0.125, 1.775, 7.469], [9.773, 9.214, 10.084], [1.341, 10.381, 5.922], [5.27, 7.155, 8.093], [6.27, 3.005, 6.488], [5.158, 4.375, 8.336], [3.602, 3.389, 10.312], [1.989, 0.728, 10.734], [1.929, 2.06, 15.407], [3.773, 2.955, 5.569], [7.704, 4.504, 8.372], [7.974, 7.489, 13.955], [1.17, 5.607, 14.128], [3.962, 6.274, 5.848], [1.108, 8.76, 7.957], [2.535, 7.896, 10.046], [6.443, 4.4, 7.341], [5.823, 9.786, 6.391], [7.312, 9.922, 5.802], [7.301, 1.827, 12.554], [1.628, 7.661, 5.621], [1.162, 4.546, 12.943], [7.246, 1.909, 10.954], [0.986, 2.712, 8.449], [5.941, 8.342, 8.949], [6.418, 5.698, 6.348], [5.719, 9.681, 8.02], [3.275, 10.327, 10.43], [4.702, 3.178, 17.497], [4.353, 1.982, 8.027], [0.433, 1.247, 5.965], [5.031, 0.62, 5.918], [8.786, 10.09, 6.355], [8.22, 1.176, 18.494], [5.128, 8.461, 10.357], [3.412, 8.531, 12.45], [1.553, 7.498, 8.859], [9.752, 8.802, 6.092], [9.444, 0.815, 5.503], [1.853, 4.984, 5.526], [3.449, 2.995, 11.903], [0.05, 5.195, 10.064], [7.28, 6.612, 15.132], [0.867, 10.36, 11.551], [2.277, 1.811, 11.92], [10.224, 9.15, 11.694], [5.938, 2.352, 10.061], [0.121, 3.906, 9.096], [8.699, 10.322, 7.97], [7.494, 8.407, 9.44], [6.642, 5.456, 10.804], [8.244, 3.132, 10.553], [0.367, 6.578, 9.356], [1.508, 1.619, 9.511], [2.088, 3.343, 7.46], [0.796, 4.89, 11.431], [8.435, 9.822, 9.456], [4.751, 3.037, 9.216], [7.716, 0.498, 10.265], [8.771, 9.502, 12.353], [5.295, 6.881, 6.491], [10.819, 9.427, 13.938], [8.873, 1.161, 23.392], [8.545, 9.911, 21.579], [5.792, 6.282, 19.223], [8.455, 8.335, 17.739], [4.416, 6.357, 17.639], [11.314, 1.166, 23.342], [6.016, 9.917, 21.383], [4.585, 8.108, 19.485], [5.877, 3.004, 19.212], [2.183, 4.66, 21.868], [3.622, 4.659, 23.394], [6.063, 8.165, 23.341], [10.019, 6.411, 22.968], [6.518, 5.14, 17.492], [8.873, 4.66, 23.396], [3.296, 2.91, 21.58], [11.163, 2.902, 19.323], [3.217, 8.049, 17.872], [10.525, 7.612, 11.992], [5.246, 4.572, 15.974], [9.229, 6.452, 17.882], [3.623, 1.16, 23.394], [9.947, 8.464, 19.132], [9.168, 1.125, 14.576], [1.824, 1.201, 19.726], [8.545, 2.912, 21.581], [4.768, 6.41, 22.969], [4.768, 9.909, 22.968], [7.433, 4.662, 21.869], [1.688, 6.459, 17.762], [10.872, 6.448, 19.219], [0.836, 9.923, 19.248], [3.295, 9.911, 21.58], [7.332, 1.261, 19.847], [7.011, 7.68, 16.372], [7.142, 8.074, 19.468], [7.677, 2.568, 17.826], [3.209, 4.608, 15.864], [7.27, 4.664, 19.725], [1.992, 9.789, 17.675], [4.748, 9.568, 17.485], [8.475, 4.599, 17.644], [2.182, 1.161, 21.868], [10.019, 2.911, 22.97], [11.314, 4.666, 23.338], [11.268, 2.918, 21.384], [5.795, 6.099, 14.744], [8.874, 8.161, 23.393], [2.183, 8.161, 21.866], [10.018, 9.91, 22.968], [3.623, 8.159, 23.392], [11.267, 9.92, 21.382], [11.266, 6.42, 21.383], [5.76, 9.806, 19.231], [1.897, 8.168, 19.72], [7.553, 10.285, 17.937], [1.326, 3.854, 15.738], [3.295, 6.409, 21.579], [8.735, 9.626, 14.465], [7.432, 8.161, 21.868], [4.896, 1.154, 19.167], [7.432, 1.16, 21.867], [9.836, 1.148, 18.757], [8.546, 6.41, 21.582], [11.314, 8.166, 23.339], [4.683, 4.623, 19.678], [4.768, 2.91, 22.97], [6.018, 2.916, 21.385], [6.063, 4.665, 23.341], [6.064, 1.162, 23.34], [6.016, 6.419, 21.384], [2.736, 4.136, 12.803], [3.154, 4.748, 18.185], [1.766, 3.18, 17.678], [8.513, 3.112, 14.697], [11.355, 1.084, 13.767], [4.318, 11.056, 15.137], [8.199, 5.294, 15.448], [5.137, 9.09, 15.457], [1.884, 7.777, 13.975], [4.712, 2.436, 12.6], [6.726, 9.971, 14.467], [3.413, 1.162, 17.176], [5.834, 1.404, 13.994], [1.802, 4.675, 19.805], [9.903, 4.44, 19.128], [3.332, 8.118, 15.734], [6.438, 3.129, 15.099], [0.215, 3.403, 13.641], [9.42, 9.105, 16.251], [7.978, 7.215, 11.684]]}, "notes_on_the_results": {"known_limit": "Where our DFT code holds a lanthanide's 4f shell in the core, it uses pslibrary's PAW files with an added f projector. That projector was set by agreement with VASP, so a repeat in VASP isn't wholly independent. "}, "run_times": ["melt and quench of 2 cells with the learned potential PET-MAD, 64 runs (164 atoms): 2,757 to 4,960 s each on 4 vCPUs (AMD EPYC, Intel Xeon).", "r²SCAN relaxation in our DFT code, 127 runs (164 atoms): 118 to 1,465 s each on 16 vCPUs (AMD EPYC, Intel Xeon).", "HSE06 single point in our DFT code, 4 runs (164 atoms): 840 to 1,235 s each on 16 vCPUs (Intel Xeon)."]}